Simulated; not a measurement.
{"formula": "LaY4Ag", "space_group": "P4/mmm", "property": "altermagnetism and spin splitting", "method": {"name": "r²SCAN", "program": "dft", "known_error": "Its classing of a given order agreed with a second analysis for all 137 antiferromagnets in our tests, so it is as sure as the calculated order and structure."}, "caution": "The crystal's structure or ground state is in some doubt; see the notes after the results.", "structure": {"cell": {"a": 3.69, "c": 13.523}, "sites": [["La", "1a", 0, 0, 0], ["Y", "2g", 0, 0, 0.3674], ["Y", "2h", 0.5, 0.5, 0.1862], ["Ag", "1d", 0.5, 0.5, 0.5]], "relaxed_in": "r²SCAN", "starting_structure": "a calculated one from the Alexandria database"}, "values": {"is_altermagnet": false, "largest_spin_moment_within_a_sphere_μB": 0.3}, "ground_state": {"method": "r²SCAN", "program": "dft", "energy_above_hull_meV_per_atom": 33, "magnetic_order": "antiferromagnetic"}, "notes_on_the_results": {"notes": ["In the calculated order, spins are parallel out to 9.00 Å, and opposed in all of the Y1–Y1 pairs at 9.94 Å and in none at 10.44 Å. An element's sites are numbered as they come in the structure. The real crystal's pattern can be another.", "It isn't an altermagnet, since a translation takes one spin's atoms to the other's, which makes the two spins' bands the same at every k-point. None of the orders that were searched is one.", "The remaining notes are on the crystal's structure and ground state.", "DFT often gives a metal weak moments that the real one lacks, so this one's may not be real."]}}